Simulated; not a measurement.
{"formula": "TlNO2", "space_group": "P3_121", "property": "refractive index and optical absorption", "method": {"name": "r²SCAN by independent particles, moved to HSE06's gap, without excitons, local fields, phonons or spin–orbit coupling", "program": "dft", "known_error": "In our tests on 54 crystals with direct gaps over 1.2 eV, it missed the refractive index measured below the gap by 3% on average, while Abbe numbers were about a quarter too high, and absorption near the edge was often only half the measured."}, "notes": ["If p, d or f levels of Tl form a band edge, spin–orbit coupling mixes them, which can brighten a weak or forbidden transition, though not one that parity forbids, and can shrink the spread between polarisations.", "The onsets share the error of HSE06's gap. In our tests on 150 semiconductors to which it gave 1 to 4 eV, HSE06 missed the measured gap by 0.3 eV on average, and was up to about 1 eV too narrow in ionic ones.", "Coordinates of k are in the reciprocal axes of the conventional cell.", "The remaining notes are on the crystal's structure and ground state.", "The gap in r²SCAN is typically 20 to 30% too narrow, by our tests."], "caution": "Some of these results are doubtful; see the notes after them.", "values": {"refractive_index_at_long_wavelengths": 2.02, "electronic_permittivity": 4.07, "refractive_index_at_589_nm": 2.1, "refractive_index_at_589_nm_by_polarisation": {"across c": 2.07, "along c": 2.16}, "birefringence_at_long_wavelengths": 0.089, "birefringence_at_589_nm": 0.09, "abbe_number": 15, "onset_of_direct_absorption_at_1_per_μm_eV": 3.06, "onset_above_band_gap_eV": 0.09, "onset_of_direct_absorption_at_10_per_μm_eV": 3.74, "direct_absorption_at_589_nm_per_μm": 0, "efficiency_of_an_ideal_solar_cell_0.5_μm_thick_by_direct_absorption_percent": 3.7}, "structure": {"cell": {"a": 5.564, "c": 7.343}, "sites": [["Tl", "3a", 0.2953, 0, "1/3"], ["N", "3b", 0.3103, 0, "5/6"], ["O", "6c", 0.123, 0.4933, 0.0475]], "relaxed_in": "r²SCAN", "starting_structure": "a calculated one from the Materials Project"}, "ground_state": {"method": "r²SCAN", "program": "dft", "energy_above_hull_meV_per_atom": 143, "magnetic_order": "none"}, "notes_on_the_results": {"notes": ["Every transition is moved up by 1.10 eV, which makes the least direct gap 3.02 eV, as in HSE06. The band gap in HSE06 is 2.96 eV, and without phonons nothing is absorbed between the two.", "The transition across r²SCAN's least direct gap, at a point near k = (0.01, 0, 0.19), is weak: its Kane energy 2|p|²/m is 0.17 eV, as a mean over polarisations (0.25 across c and 0.00 along c). The first transition at that point whose mean Kane energy is 1 eV or more lies 2.40 eV higher.", "Some polarisation reaches 1 per μm at 3.04 eV, and at 3.27 eV all of them do, a spread of 0.23 eV. By axis, it is first reached at 3.04 eV across c and 3.27 eV along c.", "Up to 10 eV, the mean ε₂, smoothed, has peaks of 2.1 at 4.0 eV, 7.0 at 6.2 eV, 5.0 at 7.3 eV and 3.5 at 8.8 eV.", "Sunlight (AM1.5G) offers 2.1 mA/cm² above the band gap of 2.96 eV, of which a film 500 nm thick on a mirror, with no reflection at its front, absorbs 1.5 by direct transitions. With only the radiative loss of a perfect absorber with that gap, a film's efficiency would be 3.7%.", "Spin–orbit coupling, which is left out, narrows the least direct gap by 0.14 eV, and may move the onsets by as much."]}, "run_times": {"this_property": ["HSE06 single point with band energies (12 atoms, 48 k-points, bands at 6 k-points): 30 s on 16 vCPUs (AMD EPYC).", "r²SCAN single point with independent-particle optics, 2 runs (12 atoms, 100 k-points): 11 s (1 k-point for the optics, 19 empty bands) and 5.2 min (41 empty bands) on 4 vCPUs (AMD EPYC).", "Together these used 30 vCPU-minutes."]}}